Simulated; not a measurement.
{"formula": "RbLiF3", "space_group": "P2_1/c", "property": "orbital make-up of the electronic states", "method": {"name": "r²SCAN, with Löwdin's projections of the states", "program": "our DFT code", "known_error": "In our tests on 61 crystals, our DFT code and VASP agreed within 0.05 eV on a centre and 1 point on a share nine times in ten, but another choice of orbitals often changes a share by 10 to 60% of itself, and typically moves a centre by 0.1 eV, or by 0.3 for an early metal's d and 0.7 for a metal's p."}, "notes": ["Our DFT code projects the states on free atoms' orbitals, made orthogonal by Löwdin's method, and our own script averages over energy, so counts and shares are approximate.", "A shell's centre is the mean energy of the middle 80% of its filled states, over all its element's atoms, and its marks are the means around their 10% and 90% points. Its count includes its share of the bonds, so a formally empty shell has one too.", "What a shell has below the lowest energy that is counted, as in the 2s bands of N, O and F, is left out, so its count can be short.", "Energies are from the valence-band top, and states are counted down to −12 eV, or −17 for Rb 4p. A shell may have gaps between its marks, so its centre is a mean and needn't be a level. Weight in a distant band can pull a mark far out, and the centre too.", "The shares of the highest filled and the lowest empty state are means over any states that are degenerate with them. Those within 0.3 eV can differ, since a flatter band nearby can outweigh that state.", "The rest of the states lies in shells that aren't named, such as most elements' outer s, or in no orbital, as between the atoms. Most metals' empty p shells aren't projected on, so their neighbours' counts and shares take in part of that weight.", "These states are calculated without spin–orbit coupling, which would split Rb 4p.", "The remaining notes are on the crystal's structure and ground state.", "The gap of a halide in r²SCAN is typically 25 to 35% too narrow, by our tests."], "structure": {"cell": {"a": 7.386, "b": 5.969, "c": 7.811, "beta": 119.2}, "sites": [["Rb", "4e", 0.221, 0.2443, 0.1041], ["Li", "4e", 0.1704, 0.7415, 0.8316], ["F", "4e", 0.0102, 0.0003, 0.7523], ["F", "4e", 0.2598, 0.7337, 0.622], ["F", "4e", 0.4364, 0.5843, 0.0379]], "relaxed_in": "r²SCAN", "starting_structure": "a calculated one from the Alexandria database"}, "values": {"filled_shells": {"Rb 4p": {"electrons_per_atom": 6.0, "centre_eV": -6.97, "lower_mark_eV": -7.2, "upper_mark_eV": -6.6}, "F 2p": {"electrons_per_atom": 5.6, "centre_eV": -1.35, "lower_mark_eV": -4.4, "upper_mark_eV": -0.2}}, "shares_within_0.3_eV_of_the_valence_band_top_percent": {"F 2p": 98, "the rest": 2}, "shares_within_0.3_eV_of_the_conduction_band_bottom_percent": {"F 2p": 98, "the rest": 2}, "shares_of_the_highest_filled_state_percent": {"F 2p": 98, "the rest": 2}, "shares_of_the_lowest_empty_state_percent": {"F 2p": 98, "the rest": 2}}, "ground_state": {"method": "r²SCAN", "program": "our DFT code", "energy_above_hull_meV_per_atom": 68, "magnetic_order": "none"}, "notes_on_the_results": {"notes": ["The highest energy at which Rb 4p holds most of the states is −6.69 eV, and the next band begins 0.95 eV above that."]}, "run_times": {"this_property": ["Our DFT code, r²SCAN single point with density of states (20 atoms, 80 k-points, 720-point k-mesh for the density of states): 78 s on 16 vCPUs (Intel Xeon)."]}}